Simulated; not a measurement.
{"formula": "HfPd6Au5", "space_group": "Cmmm", "property": "optical response and colour of a metal", "method": {"name": "r²SCAN", "program": "dft", "known_error": "In our tests on 21 metals, its reflectance near 633 nm missed the measured one by 4 percentage points in the median, but by 19 to 28 in copper, TiN and AuAl₂, and in an earlier test by 38 in VN."}, "notes": ["The spectrum is that of independent particles, without local fields or spin–orbit coupling. The free electrons' damping isn't calculated, but taken as 0.1 eV. The transitions between bands are smeared by 0.1 eV, and their lifetimes, which would smooth peaks and dips, are left out.", "A reflectance is a flat surface's at normal incidence, and the colour is that of its mirror reflection in daylight. They and ε are means over polarisations. The film is free-standing and has that mean ε, and the sunlight is AM1.5G. The sphere is far smaller than the wavelength, and a value for a range is a mean over photon energy.", "r²SCAN puts the filled d bands of Au too high, so any transitions from them begin too low, in a true metal by some tenths of an eV.", "The lowest plasmon is taken as the first energy at which ε₁ rises through zero with an ε₂ under 2, or under 5 if that zero is sharp."], "values": {"unscreened_plasma_energy_of_free_electrons_eV": 4.82, "least_unscreened_plasma_energy_over_polarisations_eV": 4.69, "polarisation_of_plasmon_and_onset": "none, as they are those of the mean ε", "lowest_plasmon_eV": null, "interband_onset_eV": null, "reflectance_percent": {"450 nm": 58, "550 nm": 57, "633 nm": 58, "650 nm": 58}, "permittivity_at_633_nm": {"ε1": -1.8, "ε2": 24}, "interband_ε2": {"0.5 eV": 56, "0.75 eV": 44, "1 eV": 27, "1.25 eV": 26, "1.5 eV": 26, "2 eV": 24, "3 eV": 14, "5 eV": 6.0}, "plasmonic_quality_−ε1/ε2_at_633_nm": 0.07, "colour_CIELAB": {"L*": 80, "a*": 2, "b*": -1, "C*": 2}, "sunlight_absorbed_by_an_opaque_piece_percent": 39, "daylight_through_a_10_nm_film_percent": 21, "width_of_hyperbolic_range_eV": 0.0, "absorption_of_a_small_sphere_in_water_um2_per_um3": {"400 to 700 nm": 14, "700 to 1350 nm": 5.2}, "mean_interband_ε2_from_800_to_2500_nm": 33}, "structure": {"cell": {"a": 4.115, "b": 12.292, "c": 7.724}, "sites": [["Hf", "2a", 0, 0, 0], ["Pd", "4l", 0, 0.5, 0.2419], ["Pd", "8n", 0, 0.1642, 0.2469], ["Au", "2d", 0, 0, 0.5], ["Au", "4i", 0, 0.3332, 0], ["Au", "4j", 0, 0.3349, 0.5]], "relaxed_in": "r²SCAN", "starting_structure": "a calculated one from the Alexandria database"}, "ground_state": {"method": "r²SCAN", "program": "dft", "energy_above_hull_meV_per_atom": 0, "magnetic_order": "none"}, "notes_on_the_results": {"notes": ["The free electrons' plasma energy is 4.82 eV (4.9 along a, 4.7 along b and 4.8 along c). The mean ε₁ first rises through zero at 8.29 eV, but with an ε₂ of 3.2 that is too damped to count as a plasmon. With such a loss a zero counts only if its width is under a fifth of its energy, and this one's width is 6.62 eV. The mean ε has no plasmon up to 24 eV.", "The mean ε₂ of the transitions between bands is already over 1 at 0.3 eV, the lowest energy that is looked at, so no onset is given.", "At 633 nm, depending on the polarisation, it reflects 61% along a, 57% along b and 56% along c, a contrast of 4 points by the unrounded values.", "The absorption of a small sphere of it in water has no strong, clear peak between 0.5 and 5 eV, but rises to 84 μm² per μm³ by 5 eV. The sphere's plasmon needs ε₁ near −3.5 and a small ε₂.", "From 1.19 eV to 1.91 eV, ε₁ is negative for one polarisation and positive for another, and that is the widest of several such stretches. But to count as hyperbolic it has to be larger in size than ε₂ in both, and no such range is 0.05 eV wide. Within that stretch it comes nearest at 1.50 eV, where ε is 5.6 + 27i along a, −1.8 + 25i along b and −6.0 + 29i along c."]}, "run_times": {"this_property": ["r²SCAN single point with independent-particle optics (12 atoms, 324 k-points, 211 bands, k·p interpolation between the k-points): 3.4 min on 4 vCPUs (AMD EPYC)."]}}